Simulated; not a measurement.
{"material": "amorphous W₇₆Mo₂₄", "nominal_atomic_percent": {"Mo": 24.0, "W": 76.0}, "how_its_cells_were_made": "The learned potential PET-MAD-S 1.6 cooled 6 melts of about 100 atoms (starting temperature 3000 to 3200 K) at 23 to 76 K/ps, with its pressure corrected to DFT's, to 45% of their starting temperature, and then to 300 K in a few ps. VASP, in r²SCAN at one k-point, without spin, then relaxed each glass's atoms and volume at 0 K. So fast a quench leaves more disorder than a real glass has, and the composition may really crystallise or unmix.", "cell": "Number 2 of 4. One cell's values scatter about the glass's.", "atoms_in_the_cell": {"Mo": 24, "W": 76}, "structure": {"method": "A learned potential's quench, relaxed in r²SCAN by VASP.", "cubic_cell_side_angstrom": 11.786, "positions_angstrom": {"Mo": [[1.48, 0.77, 11.14], [2.64, 5.3, 1.42], [1.48, 10.17, 2.1], [7.27, 4.31, 9.49], [9.93, 6.0, 4.68], [0.71, 9.4, 11.29], [3.7, 0.99, 4.35], [11.02, 1.23, 6.09], [7.29, 7.08, 4.11], [8.61, 11.24, 2.09], [10.2, 11.59, 11.07], [10.37, 9.39, 9.13], [6.25, 6.42, 8.74], [2.96, 8.89, 9.83], [11.16, 2.49, 10.81], [4.03, 6.31, 10.2], [3.85, 11.35, 8.73], [5.77, 10.74, 10.17], [8.31, 5.71, 6.77], [7.07, 4.38, 4.44], [8.58, 2.08, 10.03], [11.44, 5.2, 6.85], [1.17, 0.92, 4.01], [6.04, 1.62, 9.31]], "W": [[9.13, 10.44, 6.7], [2.47, 9.37, 7.26], [11.58, 5.11, 0.68], [5.04, 8.77, 8.1], [2.49, 3.48, 3.49], [0.54, 2.54, 8.5], [0.52, 2.83, 1.8], [9.38, 6.47, 8.99], [8.43, 0.2, 4.66], [6.77, 3.23, 0.28], [5.93, 10.15, 1.18], [8.36, 1.31, 7.21], [5.52, 0.74, 2.15], [5.18, 5.8, 0.75], [8.26, 9.69, 11.36], [3.24, 6.84, 7.76], [2.73, 1.21, 1.79], [7.8, 8.34, 1.72], [4.49, 3.84, 10.84], [1.96, 0.25, 6.87], [10.95, 10.87, 4.03], [3.93, 10.23, 3.03], [4.57, 3.54, 5.29], [6.53, 11.06, 7.38], [4.44, 4.15, 8.05], [10.35, 1.58, 3.44], [8.25, 11.34, 9.3], [3.27, 8.2, 0.69], [0.46, 7.69, 8.64], [6.97, 8.42, 6.34], [1.96, 4.74, 8.51], [9.29, 4.58, 11.3], [0.67, 7.56, 1.42], [9.76, 3.54, 8.27], [10.74, 0.45, 8.51], [4.41, 1.38, 11.46], [10.48, 9.47, 1.58], [7.72, 2.2, 2.78], [0.05, 3.53, 4.77], [9.01, 9.03, 4.15], [9.51, 2.1, 0.9], [3.02, 2.07, 9.2], [3.47, 10.75, 0.06], [4.3, 8.1, 5.18], [1.56, 6.59, 10.85], [11.68, 10.0, 6.64], [1.94, 10.04, 4.76], [7.39, 5.22, 1.98], [9.8, 6.73, 2.04], [7.61, 6.56, 11.29], [9.83, 4.14, 2.77], [1.1, 7.4, 5.93], [5.0, 3.24, 2.42], [6.3, 1.59, 4.91], [2.5, 7.63, 3.37], [6.5, 10.07, 4.05], [7.77, 8.68, 8.91], [7.33, 0.57, 0.02], [4.61, 1.48, 7.02], [2.11, 2.79, 6.34], [9.13, 3.18, 5.39], [5.52, 6.04, 6.26], [2.64, 5.33, 5.61], [11.55, 0.22, 1.43], [1.83, 3.64, 11.21], [4.49, 10.69, 5.9], [11.46, 5.07, 9.73], [9.97, 7.82, 6.65], [5.21, 7.85, 2.44], [11.55, 8.31, 3.89], [1.04, 10.79, 9.2], [6.8, 3.53, 7.05], [4.75, 5.62, 3.68], [5.67, 8.28, 11.11], [0.52, 5.62, 3.35], [10.22, 7.61, 11.24]]}}, "density": {"method": "The volume that VASP's r²SCAN gave after the learned potential's quench.", "known_error": "Against 31 measured amorphous metals it was 3% high on average, and its root-mean-square error in a change was 9%.", "g_per_cm3": 16.5}, "resistivity": {"method": "Calculated by the Kubo–Greenwood formula, in r²SCAN without spin, by our plane-wave PAW DFT code, at 500 eV on a shifted 3×3×3 mesh. The formula's delta function is broadened to a half-width of 0.1 eV at 1/e of its height. The conductivity is averaged over the axes. The structure is VASP's relaxed one, with no thermal motion, so the temperature enters only by the Fermi function. Spin–orbit coupling, localisation beyond the cell, and a real sample's impurities, voids and surfaces are left out.", "known_error": "It narrowly missed our bar on 93 measured amorphous metals with under 40% of Mn, Fe and Co. It was about 10% low on average, and the root-mean-square error of the logarithm was 26% (32% among films), against 53% for one constant. By a split made afterwards, the 71 that are based on transition metals give 21% against 28%, with 83% of clearly different pairs in the right order, where our bar is 85%. All ten that measure over 300 µΩ cm came out at 0.4 to 0.7 of that. Only one of the 93 held nitrogen, and none was a boride or phosphide of an early transition metal.", "cautions": ["Some of these results are doubtful; see the notes after them."], "at_300_k_microohm_cm": 146.0, "at_other_broadenings_microohm_cm": {"0.05 eV": 148.0, "0.2 eV": 135.0, "0.4 eV": 124.0}, "notes_on_the_results": {"cautions": ["In this cell, Bragg reflections are stronger than in most of our glasses, and such partial order can lower the resistivity.", "In this cell, the program found no broadening at which the conductivity is level at 300 K.", "Among the checked alloys that were calculated at 100 to 200 µΩ cm, one constant did as well as this method (22%), so a small difference from another such alloy may not be real."]}}, "density_of_states": {"method": "Our sums over the same levels, in r²SCAN without spin, by our plane-wave PAW DFT code, each broadened by exp(−x²/s²) with s = 0.15 eV, and counting both spins.", "known_error": "It wasn't checked against measurements. A measured Sommerfeld coefficient is larger than the bare one, by the electrons' coupling to vibrations and spins.", "at_the_fermi_level_per_ev_and_atom": 0.72}, "run_times": ["r²SCAN ground state and Kubo–Greenwood sums in our DFT code (100 atoms): 400 s on 16 vCPUs (AMD EPYC)."]}